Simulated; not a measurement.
{"formula": "NaTlSO4", "space_group": "P31c", "property": "electric field gradients and quadrupole couplings", "method": {"name": "r²SCAN", "program": "dft", "known_error": "In our tests on 74 crystals, 83 quadrupole couplings of various elements lay typically 10% from the measured ones, and within 25% four times in five, though small ones can be far off."}, "notes": ["The gradients are for atoms at rest. Vzz is the tensor's principal value of largest size. A coupling is the size of eQVzz/h, for the isotope's tabulated quadrupole moment Q (Stone, IAEA, INDC(NDS)-0833, 2021). A site's number counts its element's sites in the structure's order.", "Spin–orbit coupling is left out, which can move the gradients at and beside Tl. In our tests it moved some heavy elements' by next to nothing, and Bi's in Bi₂Se₃ by over half.", "We haven't compared a gradient at Tl with measurement, so the known error doesn't cover it.", "The remaining notes are on the crystal's structure and ground state.", "The gap in r²SCAN is typically 20 to 30% too narrow, by our tests.", "With spin–orbit coupling a gap in r²SCAN is usually too narrow, so it needn't be nearer the real one than the gap without."], "values": {"sites": {"Na": {"Vzz_1e21_V_per_m2": 0.25, "asymmetry": 0.0, "Vzz_axis": "along c (towards a neighbouring O)", "isotope": "23Na", "quadrupole_coupling_size_MHz": 0.617, "highest_NQR_line_MHz": 0.309}, "Tl": {"Vzz_1e21_V_per_m2": -8.96, "asymmetry": 0.0}, "S": {"Vzz_1e21_V_per_m2": 0.45, "asymmetry": 0.0, "isotope": "33S", "quadrupole_coupling_size_MHz": 0.749, "highest_NQR_line_MHz": 0.374}, "O1": {"Vzz_1e21_V_per_m2": 13.1, "asymmetry": 0.0, "isotope": "17O", "quadrupole_coupling_size_MHz": 8.1, "highest_NQR_line_MHz": 2.43}, "O2": {"Vzz_1e21_V_per_m2": 13.2, "asymmetry": 0.04, "isotope": "17O", "quadrupole_coupling_size_MHz": 8.16, "highest_NQR_line_MHz": 2.45}}}, "structure": {"cell": {"a": 5.42, "c": 9.541}, "sites": [["Na", "2b", "1/3", "2/3", 0], ["Tl", "2a", 0, 0, 0.2212], ["S", "2b", "1/3", "2/3", 0.3866], ["O", "2b", "1/3", "2/3", 0.2309], ["O", "6c", 0.0979, 0.3895, 0.4373]], "relaxed_in": "r²SCAN", "starting_structure": "a calculated one, made by putting other elements into a structure from the Materials Project or the Crystallography Open Database and relaxing it with the learned potential PET-OMat"}, "ground_state": {"method": "r²SCAN", "program": "dft", "energy_above_hull_meV_per_atom": 27, "magnetic_order": "none"}, "run_times": {"this_property": ["r²SCAN single point with electric field gradients (14 atoms, 196 k-points): 11 s on 4 vCPUs (AMD EPYC)."]}}